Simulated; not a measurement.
{"formula": "Y2NpPuO8", "space_group": "Pmmm", "property": "band gap", "method": {"name": "HSE06, without phonons or spin–orbit coupling", "program": "dft", "known_error": "We have no test on such magnets, and in our tests on four magnetic dioxides of actinides HSE06 missed the measured gap by 0.3 eV on average."}, "notes": ["The least direct gap is taken within one spin.", "HSE06 with spin–orbit coupling isn't set up here for magnets.", "Spin–orbit coupling, which is left out, splits a partly filled f shell, and may change this gap markedly.", "Coordinates of k are in the reciprocal axes of the conventional cell.", "The remaining notes are on the crystal's structure and ground state.", "A partly filled 5f shell has several states in r²SCAN, and a calculation can end in one that is up to 0.1 eV per atom above the lowest, with another gap and another ranking of the magnetic orders.", "The ground state's moments on neptunium and plutonium are the spins alone, without the orbital moments that spin–orbit coupling brings. The real moments on neptunium and plutonium, and their order, may be quite different, or they may vanish.", "r²SCAN puts the filled 5f levels of neptunium and plutonium too high and the empty ones too low, so the real gap may be much wider than r²SCAN's, as it was by 1.5 to 2 eV in our tests of three dioxides.", "The ground state's two gaps alone don't show whether spin–orbit coupling has inverted the bands.", "r²SCAN can choose the wrong magnetic order, or give one to a crystal that really has none."], "caution": "The crystal's structure or ground state is in some doubt; see the notes after the results.", "values": {"band_gap_eV": 1.63, "gap_type": "indirect", "valence_top_at": "zone-boundary point k = (0, 0.5, 0.5)", "conduction_bottom_at": "zone-boundary point k = (0.5, 0, 0)", "least_direct_gap_eV": 1.9, "least_direct_gap_at": "zone-boundary point k = (0.5, 0, 0.5)", "band_gap_with_spin_orbit_eV": null}, "structure": {"cell": {"a": 3.797, "b": 5.327, "c": 7.452}, "sites": [["Y", "2q", 0, 0, 0.2494], ["Np", "1f", 0.5, 0.5, 0], ["Pu", "1h", 0.5, 0.5, 0.5], ["O", "2m", 0, 0.2683, 0], ["O", "2n", 0, 0.2558, 0.5], ["O", "4v", 0.5, 0.2614, 0.2357]], "relaxed_in": "r²SCAN", "starting_structure": "a calculated one from the Alexandria database"}, "ground_state": {"method": "r²SCAN", "program": "dft", "energy_above_hull_meV_per_atom": 26, "band_gap_eV": 0.2, "band_gap_with_spin_orbit_eV": 0.05, "magnetic_order": "ferromagnetic", "kind_of_order_is_decided_in_this_method": false}, "notes_on_the_results": {"notes": ["Both edges belong to the majority spin.", "The remaining notes are on the crystal's structure and ground state.", "The magnetic order is undecided, since the lowest states are too close to rank with confidence.", "The gap depends on the order: in r²SCAN and on the same k-points, another state, with opposed spins and no net moment, has a gap that is 0.06 eV wider."]}, "run_times": {"this_property": ["HSE06 single point with band energies, 2 runs (12 atoms, 64 k-points, bands at 3 k-points, spin-polarised): 3.6 to 15 min each on 16 vCPUs (Intel Xeon).", "PBEsol+U single point, 2 runs (12 atoms, 16 k-points, spin-polarised): 6 to 12 s each on 4 vCPUs (Intel Xeon).", "PBEsol+U search for the lowest filling of the orbitals (12 atoms, 16 k-points, spin-polarised, light settings): 69 s on 4 vCPUs (Intel Xeon).", "Together these used 5.1 vCPU-hours."]}}